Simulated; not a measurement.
{"formula": "TiSnGeO6", "space_group": "P-31c", "property": "spin–orbit splittings at the band edges", "method": {"name": "r²SCAN with spin–orbit coupling", "program": "dft", "known_error": "In our tests on 11 semiconductors with no atom heavier than tellurium, r²SCAN's split-off energies were typically 5% under the measured ones (in Carrier and Wei, arXiv:cond-mat/0403409), while its gaps are usually too narrow, and its spin splittings have had only one test against measurement (Sakano et al., arXiv:1205.3005)."}, "notes": ["The bands, and so the gap, were made self-consistent with spin–orbit coupling, with no atom moved.", "The crystal has an inversion, which with time reversal keeps every level twofold, so no band's spins are split.", "Coordinates of k are in the reciprocal axes of the conventional cell.", "The remaining notes are on the crystal's structure and ground state.", "The gap in r²SCAN is typically 20 to 30% too narrow, by our tests."], "structure": {"cell": {"a": 4.95, "c": 8.871}, "sites": [["Ti", "2c", "1/3", "2/3", 0.25], ["Sn", "2b", 0, 0, 0], ["Ge", "2d", "2/3", "1/3", 0.25], ["O", "12i", 0.0093, 0.3528, 0.6331]], "relaxed_in": "r²SCAN", "starting_structure": "a calculated one from the Alexandria database"}, "values": {"r²SCAN_gap_without_the_coupling_eV": 2.92, "r²SCAN_gap_with_the_coupling_eV": 2.92, "valence_top_at": "near k = (0.12, 0, 0)", "conduction_bottom_at": "near k = (0.33, 0.33, 0.37)", "valence_spin_splitting_meV": 0, "valence_spin_splitting_coefficient_α_eV_Å": 0, "conduction_spin_splitting_meV": 0, "conduction_spin_splitting_coefficient_α_eV_Å": 0}, "ground_state": {"method": "r²SCAN", "program": "dft", "energy_above_hull_meV_per_atom": 63, "magnetic_order": "none"}, "notes_on_the_results": {"notes": ["Without the coupling, neither edge is a threefold level that lies clear of the other bands, so no split-off energy is given."]}, "run_times": {"this_property": ["r²SCAN+SOC single point with band energies (18 atoms, 75 k-points, with a search for the band edges over many further k-points): 9 s on 16 vCPUs (AMD EPYC)."]}}